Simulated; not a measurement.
{"formula": "CsYMgI6", "space_group": "P312", "property": "refractive index and optical absorption", "method": {"name": "r²SCAN with spin–orbit coupling, by independent particles, with the shift that would give HSE06's gap without the coupling, and without excitons, local fields or phonons", "program": "dft", "known_error": "In our tests it missed 15 measured gaps of compounds of Tl, Pb or Bi by 0.4 eV on average, mostly too low, and eight refractive indices were 4% too high."}, "notes": ["Each transition is smeared by 0.1 eV, which limits how well an onset is placed.", "The onsets rest on HSE06's gap, which is too narrow in such halides, and leave out excitons, which lower a real edge and so take back part of that error. In our tests on five, that gap lay from 1.5 eV under the measured edge of absorption to 0.3 above it.", "The remaining notes are on the crystal's structure and ground state.", "The gap of a halide in r²SCAN+rVV10 is typically 25 to 35% too narrow, by our tests.", "With spin–orbit coupling a gap in r²SCAN+rVV10 is usually too narrow, so it needn't be nearer the real one than the gap without."], "values": {"refractive_index_at_long_wavelengths": 1.87, "electronic_permittivity": 3.5, "refractive_index_at_589_nm": 1.93, "refractive_index_at_589_nm_by_polarisation": {"across c": 1.94, "along c": 1.91}, "birefringence_at_long_wavelengths": 0.026, "birefringence_at_589_nm": 0.035, "abbe_number": 19, "onset_of_direct_absorption_at_1_per_μm_eV": 3.92, "onset_above_band_gap_eV": 0.06, "onset_of_direct_absorption_at_10_per_μm_eV": 4.2, "direct_absorption_at_589_nm_per_μm": 0, "efficiency_of_an_ideal_solar_cell_0.5_μm_thick_by_direct_absorption_percent": 0.1}, "structure": {"cell": {"a": 7.609, "c": 8.582}, "sites": [["Cs", "1a", 0, 0, 0], ["Y", "1d", "1/3", "2/3", 0.5], ["Mg", "1f", "2/3", "1/3", 0.5], ["I", "6l", 0.3681, 0.0097, 0.2999]], "relaxed_in": "r²SCAN+rVV10", "starting_structure": "a calculated one from the Alexandria database"}, "ground_state": {"method": "r²SCAN+rVV10", "program": "dft", "energy_above_hull_meV_per_atom": 48, "magnetic_order": "none"}, "notes_on_the_results": {"notes": ["Every transition is moved up by 0.55 eV, which without the coupling would make the least direct gap 4.20 eV, as in HSE06. The coupling narrows r²SCAN's least direct gap by 0.33 eV, to 3.32 eV, which the shift makes 3.86 eV. It narrows r²SCAN's band gap by 0.33 eV, and the same change turns the 4.20 eV in HSE06 into 3.86 eV.", "Some polarisation reaches 1 per μm at 3.89 eV, and at 4.11 eV all of them do, a spread of 0.23 eV. By axis, it is first reached at 3.89 eV across c and 4.11 eV along c.", "Up to 11 eV, the mean ε₂, smoothed by 0.1 eV, has peaks of 2.7 at 4.7 eV and 5.4 at 8.0 eV.", "Without the coupling, by the same functional and shift, absorption would reach 1 per μm at 4.20 eV, which is at its band gap of 4.20 eV; the spread between polarisations would be 0.10 eV; the index at 589 nm would be 1.93; the Abbe number would be 19.9; a film's efficiency would be 0.0%."]}, "run_times": {"this_property": ["r²SCAN single point, 2 runs (9 atoms): 13 s (3×3×3 k-mesh) and 24 s (5×5×5 k-mesh) on 4 vCPUs (Intel Xeon).", "r²SCAN single point with band energies, 2 runs (9 atoms, 3×3×3 k-mesh): 20 s (bands at 13 k-points) and 33 s (bands at 39 k-points) on 4 vCPUs (Intel Xeon).", "HSE06 single point with band energies (9 atoms, 3×3×3 k-mesh, bands at 7 k-points): 85 s on 16 vCPUs (Intel Xeon).", "r²SCAN+SOC single point with band energies (9 atoms, 3×3×3 k-mesh, with a search for the band edges over many further k-points): 17 s on 16 vCPUs (Intel Xeon).", "r²SCAN+SOC single point with independent-particle optics (9 atoms, 81 k-points, 2,187-point k-mesh for the optics, 284 bands): 16 min on 16 vCPUs (Intel Xeon).", "r²SCAN single point with independent-particle optics (9 atoms, 81 k-points, 2,187-point k-mesh for the optics, 142 bands): 3.1 min on 16 vCPUs (Intel Xeon).", "r²SCAN single point with independent-particle optics (9 atoms, 4×4×4 k-mesh, 142 bands, k·p interpolation between the k-points): 1.8 min on 4 vCPUs (Intel Xeon).", "Together these used 5.7 vCPU-hours."]}}